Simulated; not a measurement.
{"formula": "BaVO2(AsO4)", "space_group": "P2_1/c", "property": "phonon spectrum", "method": {"name": "harmonic phonons by finite displacements in r²SCAN", "program": "The DFT code for the forces and phonopy 4.13 for the interpolation, with our own scripts for the force constants and sums", "known_error": "In our tests of r²SCAN on insulators without moments, the highest optical frequency at Γ, without any longitudinal shift, was typically 1.3% from the measured one (91 crystals) and the entropy at 298 K 1.2% (62), with nine in ten within about 6 and 4%, but one soft polar mode was 30% too low."}, "notes": ["The force constants are from frozen waves at 8 distinct wavevectors, on a superlattice that is at least 11 Å across.", "The LO–TO splitting is from Born charges and ε∞ found by perturbation theory with r²SCAN.", "The optical frequencies at Γ are without the shift of the longitudinal modes.", "The sums over the modes are given whether or not the crystal survives to each temperature, and leave out anharmonicity and thermal expansion.", "An instability between the calculated wavevectors could be missed, as could a weak one to a uniform strain.", "The Debye temperature is that of a Debye spectrum with the same mean frequency, and can lie far from the usual one, which rests on the sound waves.", "The dispersion's lines are in the reciprocal axes of the conventional cell, and run from Γ up to the wave that doubles the primitive cell. A point with * is interpolated, which is least sure for the lowest branches, and can make a real mode imaginary. At ζ = 0 the longitudinal modes have their shift for that direction. Only the lowest and the highest modes are listed, and … stands for the rest.", "Wavevectors q are in the reciprocal axes of the conventional cell.", "The remaining notes are on the crystal's structure and ground state.", "In our tests on thirteen oxides of pentavalent V, the gap in r²SCAN was from 13% narrower than the measured one to 30% wider, and more often wider."], "values": {"has_imaginary_modes": false, "highest_frequency_cm-1": 1000, "optical_frequencies_at_gamma_cm-1": [48, 56, 61, 72, 73, 82, 83, 88, 89, 97, 99, 99, 102, 110, 111, 118, 120, 123, 123, 130, 138, 152, 157, 165, 172, 172, 175, 175, 180, 187, 193, 201, 213, 223, 228, 232, 233, 236, 244, 244, 245, 246, 251, 258, 263, 275, 275, 279, 290, 295, 298, 307, 319, 328, 341, 345, 349, 353, 358, 358, 364, 384, 385, 386, 400, 402, 420, 421, 424, 439, 443, 445, 448, 491, 500, 502, 513, 514, 524, 530, 550, 740, 741, 745, 749, 759, 769, 771, 801, 803, 804, 816, 821, 845, 856, 873, 877, 887, 889, 894, 924, 944, 948, 968, 973], "highest_longitudinal_frequency_at_gamma_cm-1": 993, "frequencies_at_zone_boundary_cm-1": {"q = (0, 1/2, 0)": [37, 37, 44, 44, 75, 75, 78, 78, 82, 82, 88, 88, 90, 90, 98, 98, 106, 106, 118, 118, 130, 130, 141, 141, 149, 149, 161, 161, 173, 173, 182, 182, 202, 202, 211, 211, 225, 225, 232, 232, 240, 240, 246, 246, 254, 254, 256, 256, 275, 275, 291, 291, 293, 293, 324, 324, 325, 325, 352, 352, 360, 360, 366, 366, 384, 384, 397, 397, 409, 409, 427, 427, 438, 438, 445, 445, 494, 494, 510, 510, 527, 527, 548, 548, 740, 740, 754, 754, 770, 770, 796, 796, 805, 805, 821, 821, 850, 850, 880, 880, 891, 891, 929, 929, 947, 947, 971, 971], "q = (1/2, 1/2, 1/2)": [44, 44, 59, 59, 61, 61, 79, 79, 81, 81, 87, 87, 89, 89, 97, 97, 116, 116, 122, 122, 124, 124, 143, 143, 147, 147, 155, 155, 161, 161, 187, 187, 191, 191, 215, 215, 217, 217, 232, 232, 238, 238, 242, 242, 244, 244, 273, 273, 279, 279, 281, 281, 296, 296, 311, 311, 330, 330, 356, 356, 356, 356, 363, 363, 385, 385, 388, 388, 421, 421, 421, 421, 439, 439, 447, 447, 495, 495, 508, 508, 530, 530, 530, 530, 740, 740, 746, 746, 776, 776, 782, 782, 803, 803, 813, 813, 860, 860, 862, 862, 890, 890, 901, 901, 958, 958, 991, 991], "q = (1/2, 0, 1/2)": [46, 46, 60, 60, 67, 67, 72, 72, 81, 81, 86, 86, 89, 89, 96, 96, 113, 113, 120, 120, 126, 126, 140, 140, 144, 144, 158, 158, 175, 175, 180, 180, 196, 196, 210, 210, 224, 224, 232, 232, 238, 238, 240, 240, 254, 254, 263, 263, 281, 281, 288, 288, 292, 292, 311, 311, 318, 318, 346, 346, 362, 362, 374, 374, 378, 378, 392, 392, 414, 414, 429, 429, 437, 437, 448, 448, 496, 496, 512, 512, 525, 525, 530, 530, 740, 740, 752, 752, 771, 771, 780, 780, 803, 803, 815, 815, 856, 856, 865, 865, 888, 888, 902, 902, 959, 959, 990, 990], "q = (0, 0, 1/2)": [47, 47, 54, 54, 66, 66, 79, 79, 81, 81, 82, 82, 89, 89, 101, 101, 107, 107, 112, 112, 121, 121, 142, 142, 153, 153, 160, 160, 170, 170, 182, 182, 204, 204, 216, 216, 225, 225, 234, 234, 236, 236, 242, 242, 250, 250, 263, 263, 278, 278, 289, 289, 295, 295, 311, 311, 325, 325, 350, 350, 361, 361, 374, 374, 384, 384, 396, 396, 417, 417, 430, 430, 436, 436, 451, 451, 506, 506, 515, 515, 522, 522, 540, 540, 740, 740, 752, 752, 770, 770, 794, 794, 814, 814, 825, 825, 852, 852, 876, 876, 887, 887, 917, 917, 950, 950, 972, 972], "q = (1/2, 1/2, 0)": [52, 52, 61, 61, 72, 72, 76, 76, 80, 80, 88, 88, 92, 92, 95, 95, 111, 111, 120, 120, 132, 132, 139, 139, 151, 151, 156, 156, 165, 165, 184, 184, 196, 196, 204, 204, 223, 223, 230, 230, 238, 238, 245, 245, 258, 258, 261, 261, 276, 276, 286, 286, 294, 294, 312, 312, 320, 320, 354, 354, 361, 361, 365, 365, 381, 381, 392, 392, 416, 416, 424, 424, 440, 440, 445, 445, 496, 496, 508, 508, 523, 523, 537, 537, 740, 740, 754, 754, 772, 772, 778, 778, 803, 803, 814, 814, 861, 861, 862, 862, 889, 889, 898, 898, 958, 958, 993, 993], "q = (1/2, 0, 0)": [53, 56, 60, 62, 71, 72, 73, 76, 77, 79, 81, 84, 89, 90, 92, 102, 107, 112, 114, 127, 129, 134, 139, 140, 149, 150, 158, 162, 172, 175, 178, 178, 190, 193, 198, 212, 225, 228, 230, 234, 236, 236, 245, 246, 250, 251, 258, 264, 275, 280, 283, 283, 287, 304, 306, 319, 320, 341, 342, 347, 351, 361, 361, 374, 378, 385, 385, 400, 410, 416, 425, 430, 435, 437, 443, 452, 494, 498, 500, 517, 518, 524, 535, 538, 740, 742, 745, 749, 760, 776, 776, 798, 805, 808, 808, 814, 854, 859, 862, 872, 881, 889, 897, 901, 951, 972, 983, 997], "q = (0, 1/2, 1/2)": [59, 59, 61, 61, 62, 62, 71, 71, 77, 77, 83, 83, 96, 96, 104, 104, 113, 113, 119, 119, 122, 122, 133, 133, 144, 144, 164, 164, 168, 168, 187, 187, 196, 196, 219, 219, 220, 220, 233, 233, 238, 238, 241, 241, 245, 245, 265, 265, 279, 279, 281, 281, 300, 300, 317, 317, 337, 337, 349, 349, 361, 361, 365, 365, 388, 388, 392, 392, 417, 417, 422, 422, 445, 445, 445, 445, 497, 497, 509, 509, 534, 534, 538, 538, 740, 740, 747, 747, 770, 770, 793, 793, 813, 813, 822, 822, 851, 851, 883, 883, 884, 884, 921, 921, 951, 951, 971, 971]}, "dispersion_cm-1": {"(ζ, 0, 0)": {"ζ = 0": [0, 0, 0, 48, 56, 61, 72, 73, 82, 83, 88, 89, 97, 99, 102, 102, 110, "…", 925, 948, 968, 973, 987], "ζ = 1/4*": [33, 38, 46, 54, 57, 68, 72, 76, 77, 83, 85, 85, 91, 94, 100, "…", 902, 949, 972, 979, 993], "ζ = 1/2": [53, 56, 60, 62, 71, 72, 73, 76, 77, 79, 81, 84, 89, 90, 92, "…", 901, 951, 972, 983, 997]}, "(0, ζ, 0)": {"ζ = 0": [0, 0, 0, 48, 56, 63, 72, 73, 82, 83, 88, 89, 97, 99, 101, 102, 111, "…", 933, 944, 951, 968, 973], "ζ = 1/4*": [19, 24, 44, 48, 57, 61, 75, 77, 82, 83, 88, 90, 92, 95, 103, "…", 932, 945, 950, 969, 972], "ζ = 1/2": [37, 37, 44, 44, 75, 75, 78, 78, 81, 81, 88, 88, 90, 90, 98, 98, 106, 106, 118, 118, 130, 130, 141, 141, 149, 149, 161, 161, 173, 173, "…", 880, 880, 891, 891, 929, 929, 947, 947, 971, 971]}, "(0, 0, ζ)": {"ζ = 0": [0, 0, 0, 48, 56, 61, 73, 74, 82, 83, 88, 89, 97, 99, 102, 105, 110, "…", 930, 948, 958, 968, 973], "ζ = 1/4*": [26, 27, 47, 52, 56, 68, 70, 76, 77, 84, 86, 89, 93, 94, 99, "…", 927, 949, 954, 970, 972], "ζ = 1/2": [47, 47, 54, 54, 66, 66, 79, 79, 81, 81, 82, 82, 89, 89, 101, 101, 107, 107, 112, 112, 121, 121, 142, 142, 153, 153, 160, 160, 170, 170, "…", 876, 876, 887, 887, 917, 917, 950, 950, 972, 972]}}, "density_of_states": {"bin_width_cm-1": 50, "percent_of_modes": [2, 12, 9, 8, 10, 8, 5, 8, 7, 2, 6, 0, 0, 0, 3, 5, 4, 6, 2, 3]}, "mean_frequency_cm-1": 387, "mean_frequency_by_element_cm-1": {"Ba": 93, "V": 365, "As": 324, "O": 450}, "debye_temperature_of_the_mean_frequency_K": 742, "widest_gap_cm-1": 189, "branch_groups": [{"branches": 76, "range_cm-1": [0, 453], "kinetic_energy_percent": {"O": 60, "Ba": 16, "As": 12, "V": 12}}, {"branches": 8, "range_cm-1": [491, 550], "kinetic_energy_percent": {"O": 83}}, {"branches": 12, "range_cm-1": [739, 837], "kinetic_energy_percent": {"O": 86, "As": 11}}, {"branches": 8, "range_cm-1": [845, 933], "kinetic_energy_percent": {"O": 81}}, {"branches": 4, "range_cm-1": [944, 1000], "kinetic_energy_percent": {"O": 77, "V": 22}}], "zero_point_energy_meV_per_atom": 72.0, "vibrational_free_energy_meV_per_atom": {"50 K": 72, "100 K": 69, "200 K": 59, "298 K": 40, "600 K": -50, "1000 K": -224}, "vibrational_entropy_J_per_K_mol_atoms": {"50 K": 2.1, "100 K": 6.3, "200 K": 14.4, "298 K": 21.1, "600 K": 35.6, "1000 K": 47.5}, "isochoric_heat_capacity_J_per_K_mol_atoms": {"50 K": 3.9, "100 K": 8.7, "200 K": 14.9, "298 K": 18.3, "600 K": 22.6, "1000 K": 24.0}, "isochoric_specific_heat_at_298_K_J_per_g_K": 0.459, "mean_on_site_force_constant_N_per_m": {"Ba": 86, "V": 615, "As": 758, "O": 260}, "rms_displacement_along_one_axis_at_298_K_Å": {"Ba": 0.101, "V": 0.083, "As": 0.085, "O": 0.113}, "rms_displacement_along_one_axis_at_0_K_Å": {"Ba": 0.039, "V": 0.04, "As": 0.037, "O": 0.062}, "rms_displacement_by_axis_at_298_K_Å": {"Ba": {"a": 0.108, "b": 0.093, "c": 0.101}, "V": {"a": 0.09, "b": 0.077, "c": 0.081}, "As": {"a": 0.098, "b": 0.077, "c": 0.078}, "O": {"a": 0.123, "b": 0.103, "c": 0.112}}}, "structure": {"cell": {"a": 5.743, "b": 10.223, "c": 8.913, "beta": 90.78}, "sites": [["Ba", "4e", 0.1443, 0.1947, 0.0869], ["V", "4e", 0.3465, 0.5908, 0.0862], ["As", "4e", 0.3461, 0.6148, 0.7198], ["O", "4e", 0.1037, 0.6381, 0.1602], ["O", "4e", 0.1063, 0.5786, 0.6229], ["O", "4e", 0.2857, 0.6761, 0.8941], ["O", "4e", 0.3092, 0.0621, 0.5225], ["O", "4e", 0.4759, 0.2273, 0.8586], ["O", "4e", 0.4876, 0.0326, 0.2345]], "relaxed_in": "r²SCAN", "starting_structure": "a calculated one from the Materials Project"}, "ground_state": {"method": "r²SCAN", "program": "dft", "energy_above_hull_meV_per_atom": 0, "magnetic_order": "none"}, "notes_on_the_results": {"notes": ["The zone's boundary is listed only where a wave doubles the cell. The softest mode there has 45% of its kinetic energy on Ba, 25% on O, 20% on As and 11% on V."]}, "run_times": {"this_property": ["r²SCAN single point, 249 runs: from 10 s (36 atoms, 32 k-points) to 46 s (72 atoms, 16 k-points) on 16 vCPUs (AMD EPYC), summing to 1.9 h.", "r²SCAN DFPT permittivity and Born charges with their ground state (36 atoms, 24 k-points, further k-points of its own for the field's response): 4.2 min on 4 vCPUs (Intel Xeon).", "phonopy, phonon spectrum and thermal properties from given force constants (36 atoms): 14 s on 4 vCPUs (AMD EPYC).", "phonopy, phonon density of states from given force constants (36 atoms): 6 s on 4 vCPUs (AMD EPYC).", "phonopy, phonon dispersion from given force constants (36 atoms): 2 s on 4 vCPUs (AMD EPYC).", "Together these used 31 vCPU-hours."]}}